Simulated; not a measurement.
{"formula": "CsHoSnCl6", "space_group": "P312", "property": "electric field gradients and quadrupole couplings", "method": {"name": "r²SCAN+rVV10", "program": "our DFT code", "known_error": "In our tests on 74 crystals, 83 quadrupole couplings of various elements lay typically 10% from the measured ones, and within 25% four times in five, though small ones can be far off."}, "notes": ["The gradients are for atoms at rest. Vzz is the tensor's principal value of largest size. A coupling is the size of eQVzz/h, for the isotope's tabulated quadrupole moment Q (Stone, IAEA, INDC(NDS)-0833, 2021).", "Spin–orbit coupling is left out, which can move the gradients at and beside Sn. In our tests it moved some heavy elements' by next to nothing, and Bi's in Bi₂Se₃ by over half.", "Any hyperfine field from the 4f moments of Ho is left out.", "The remaining notes are on the crystal's structure and ground state.", "Ho is calculated as trivalent, with its 4f electrons held in the core, so their moment and levels are left out. Its PAW file is pslibrary's, regenerated with an added f projector that was set by agreement with VASP.", "The gap in r²SCAN+rVV10 is usually too narrow, but the 4f levels that are left out, above all Pr's and Tb's, can really lie inside a wide gap, and make the real one narrower still.", "With spin–orbit coupling a gap in r²SCAN+rVV10 is usually too narrow, so it needn't be nearer the real one than the gap without.", "The ground state's values with spin–orbit coupling are our DFT code's without it, plus the changes that VASP finds in r²SCAN, since our DFT code can't add it with our PAW files that hold 4f electrons in the core."], "caution": "The crystal's structure or ground state is in some doubt; see the notes after the results.", "structure": {"cell": {"a": 7.204, "c": 7.212}, "sites": [["Cs", "1a", 0, 0, 0], ["Ho", "1d", "1/3", "2/3", 0.5], ["Sn", "1f", "2/3", "1/3", 0.5], ["Cl", "6l", 0.0214, 0.3891, 0.2879]], "relaxed_in": "r²SCAN+rVV10", "starting_structure": "a calculated one from the Alexandria database"}, "values": {"sites": {"Cs": {"Vzz_1e21_V_per_m2": -1.53, "asymmetry": 0.0, "isotope": "133Cs", "quadrupole_coupling_size_MHz": 0.127, "highest_NQR_line_MHz": 0.027}, "Ho": {"Vzz_1e21_V_per_m2": null}, "Sn": {"Vzz_1e21_V_per_m2": 1.18, "asymmetry": 0.0}, "Cl": {"Vzz_1e21_V_per_m2": -4.24, "asymmetry": 0.77, "Vzz_axis": "at 89° to its shortest bond (to Ho)", "isotope": "35Cl", "quadrupole_coupling_size_MHz": 8.38, "highest_NQR_line_MHz": 4.59}}}, "ground_state": {"method": "r²SCAN+rVV10", "program": "our DFT code", "energy_above_hull_meV_per_atom": 62, "magnetic_order_without_4f_moments": "none"}, "notes_on_the_results": {"notes": ["In 10²¹ V/m², Vzz comes out as −0.78 (asymmetry 0.00) at Ho. That isn't given as a value, since the 4f electrons are frozen as a round shell, which leaves out their own gradient.", "By Löwdin's projections, Cl's p orbital along the axis of Vzz holds 1.89 electrons, and the two across it 1.78 each on average. These counts move charge from anions to cations, so they compare only between sites with like neighbours, and to about 0.03 electron. In our tests an imbalance of under 0.2 electron followed the gradient poorly.", "The remaining notes are on the crystal's structure and ground state.", "The ground state's band edges weren't searched for again with spin–orbit coupling, so its gap with that may be too wide."]}, "run_times": {"this_property": ["Our DFT code, r²SCAN+rVV10 single point with electric field gradients (9 atoms, 5×5×5 k-mesh): 20 s on 4 vCPUs (Intel Xeon).", "Our DFT code, r²SCAN+rVV10 single point (9 atoms, 5×5×5 k-mesh): 31 s on 4 vCPUs (Intel Xeon).", "Together these used 3.4 vCPU-minutes."]}}